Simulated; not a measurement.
{"formula": "WO3", "space_group": "Pm-3m", "property": "refractive index and optical absorption", "method": {"name": "r²SCAN by independent particles, moved to HSE06's gap, without excitons, local fields, phonons or spin–orbit coupling", "program": "dft", "known_error": "In our tests on 54 crystals with direct gaps over 1.2 eV, it missed the refractive index measured below the gap by 3% on average, while Abbe numbers were about a quarter too high, and absorption near the edge was often only half the measured."}, "notes": ["The onsets share the error of HSE06's gap. In our tests on 150 semiconductors to which it gave 1 to 4 eV, HSE06 missed the measured gap by 0.3 eV on average, and was up to about 1 eV too narrow in ionic ones.", "The remaining notes are on the crystal's structure and ground state.", "With spin–orbit coupling a gap in r²SCAN is usually too narrow, so it needn't be nearer the real one than the gap without."], "caution": "Some of these results are doubtful; see the notes after them.", "values": {"refractive_index_at_long_wavelengths": 2.59, "electronic_permittivity": 6.72, "refractive_index_at_589_nm": 2.92, "abbe_number": null, "onset_of_direct_absorption_at_1_per_μm_eV": 2.81, "onset_above_band_gap_eV": 1.1, "onset_of_direct_absorption_at_10_per_μm_eV": 2.85, "direct_absorption_at_589_nm_per_μm": 0, "efficiency_of_an_ideal_solar_cell_0.5_μm_thick_by_direct_absorption_percent": 3.8}, "measured": ["Measured on WO3 (P21/c): electronic permittivity 5 (300 K).", "Measured on WO3 (P21/c): refractive index 2.5 (single crystal, 298 K, mean of principal indices, modified Chaulnes method).", "Measured on WO3 (P21/c): refractive index 2.3."], "structure": {"cell": {"a": 3.796}, "sites": [["W", "1a", 0, 0, 0], ["O", "3d", 0.5, 0, 0]], "relaxed_in": "r²SCAN", "starting_structure": "a calculated one from the Materials Project"}, "ground_state": {"method": "r²SCAN", "program": "dft", "energy_above_hull_meV_per_atom": 45, "magnetic_order": "none"}, "notes_on_the_results": {"notes": ["Every transition is moved up by 0.78 eV, which makes the least direct gap 2.81 eV, as in HSE06. The band gap in HSE06 is 1.71 eV, and without phonons nothing is absorbed between the two.", "The transition across r²SCAN's least direct gap, at Γ, is allowed: its Kane energy 2|p|²/m is 2.33 eV, as a mean over polarisations. Several states lie at each end, and the Kane energy is summed over those at one end. Another strong transition lies only 0.14 eV higher, and isn't counted.", "Up to 10 eV, the mean ε₂, smoothed, has peaks of 9.3 at 3.1 eV and 8.1 at 6.3 eV.", "The index rises by 0.4228 from 656 to 486 nm, for an Abbe number of 4.5, which doesn't count, since with phonons the crystal would absorb some of that light across its indirect gap.", "Sunlight (AM1.5G) offers 22.1 mA/cm² above the band gap of 1.71 eV, of which a film 500 nm thick on a mirror, with no reflection at its front, absorbs 3.0 by direct transitions. With only the radiative loss of a perfect absorber with that gap, a film's efficiency would be 3.8%. With so indirect a gap a real film also absorbs with a phonon's help, as silicon does, and could be far more efficient.", "Spin–orbit coupling, which is left out, narrows the least direct gap by 0.29 eV, and may move the onsets by as much.", "The remaining notes are on the crystal's structure and ground state.", "The crystal lies 45 meV per atom above another structure of this formula, a measured one (COD 2106293) in space group P-1.", "At its size, the gap in r²SCAN is typically 20 to 40% too narrow, by our tests, and can be under half the real one."]}, "run_times": {"this_property": ["HSE06 single point (4 atoms, 256 k-points): 6 s on 16 vCPUs (AMD EPYC).", "r²SCAN single point with independent-particle optics, 2 runs (4 atoms, 9×9×9 k-mesh): 2 s (1 k-point for the optics, 12 empty bands) and 5 s (18 empty bands) on 4 vCPUs (AMD EPYC).", "Together these used 2.1 vCPU-minutes."]}}